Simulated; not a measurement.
{"formula": "MnGaNbO6", "space_group": "P4_2nm", "property": "magnetocrystalline anisotropy and orbital moments", "method": {"name": "r²SCAN with spin–orbit coupling, in the projected form, by second variation, without the spins' canting", "program": "dft", "known_error": "On insulators with first-row d³ or high-spin d⁵ ions in our tests, it missed the measured anisotropy by up to 0.35 meV per magnetic atom. On eight of those in the DFT code, second variation missed by up to 0.13 meV, which was half of that crystal's measured value, and gave the wrong sign for one with a tiny anisotropy. r²SCAN has no unique form for spins that can tilt. On 60 random magnets with small cells, in the DFT code but with older PAW data and coarser k-meshes, the spin–orbit part in its multicollinear form, which we trust less, differed from the projected form's by a median of 21%, and had the other sign for 6."}, "notes": ["Spin–orbit coupling is added to the collinear state by second variation. In r²SCAN the spin moments within atomic spheres are Mn ±2.50 μB. This calculation leaves out the U, so its moments and gap differ from the ground state's. Without spin–orbit coupling, and on a rough k-mesh, the gap is about 1.5 eV.", "The anisotropy is for 0 K, and includes the dipolar energy. We haven't tested the orbital moments against measurements.", "The remaining notes are on the crystal's structure and ground state.", "In our tests on oxides, the gap in r²SCAN with a U missed measured ones by 0.5 eV on average, and was about as often too wide as too narrow.", "r²SCAN+U can choose the wrong magnetic order, or give one to a crystal that really has none."], "caution": "Some of these results are doubtful; see the notes after them.", "structure": {"cell": {"a": 4.569, "c": 8.895}, "sites": [["Mn", "2a", 0, 0, 0], ["Ga", "2a", 0, 0, 0.3318], ["Nb", "2a", 0, 0, 0.665], ["O", "4c", 0.1907, 0.1907, 0.1615], ["O", "4c", 0.1932, 0.1932, 0.8375], ["O", "4c", 0.2046, 0.2046, 0.5011]], "relaxed_in": "r²SCAN+U (U = 1.7 eV on Mn)", "starting_structure": "a calculated one from the Alexandria database"}, "values": {"anisotropy_constant_MJ_per_m3": -0.098, "anisotropy_energy_meV_per_magnetic_atom": -0.057, "easy_plane_at_right_angles_to": "c", "direction_is_clear_of_the_known_error": false, "orbital_moments_μB": {"spins along c": {"Mn": -0.015}, "spins along a": {"Mn": -0.016}}}, "ground_state": {"method": "r²SCAN+U", "program": "dft", "energy_above_hull_meV_per_atom": 33, "magnetic_order": "antiferromagnetic"}, "notes_on_the_results": {"notes": ["In the calculated order, spins are opposed in all of the Mn–Mn pairs at 4.57 Å and in half at 5.50 Å. The real crystal's pattern can be another.", "The spins come out lying in the plane at right angles to c. Along c they cost 0.057 meV per magnetic atom more, so K = −0.098 MJ/m³. In our tests on insulators semilocal functionals have missed by as much as this K, so which direction is easiest is in some doubt.", "In meV per magnetic atom, the energy along a less that along c is made of −0.068 from spin–orbit coupling in second variation and +0.011 from the dipolar fields between the atoms (without a sample's shape). Half the change in each element's spin–orbit energy is Mn −0.054, Ga +0.000, Nb −0.008, O −0.006. That splits what two elements cause together equally between them, and would add up to the first part if second order were exact.", "Orbital moments are means over a site's atoms, projected on orthogonalised (Löwdin) atomic orbitals, in second variation, and positive where parallel to the atom's spin.", "The dipolar part is summed over the spin density of the run without spin–orbit coupling. It leaves out each atom's field on itself, taking an atom to be all the points that lie nearest to it. With touching spheres as the atoms, it would be +0.007 meV per magnetic atom, in place of +0.011.", "In its projected form, r²SCAN sees the spin density only along the direction that is being tested, so a tilt of the spins away from that direction has no exchange field. Symmetry lets the spins cant when they lie along some of these directions. The projected form leaves out the energy of that canting, which can exceed the whole anisotropy, and reverse its sign. Second variation in the multicollinear form, which includes canting but can also give an ion a false anisotropy, above all one of spin ½, would make the whole energy along a less that along c −0.055 meV per magnetic atom, in place of −0.057.", "The finest k-mesh has 256 points, with a smearing of 0.05 eV. The directions are compared by their free energies at that smearing. The PAW data and the cutoff, of 594 eV, are the defaults of the DFT code."]}, "run_times": {"this_property": ["r²SCAN single point (36 atoms, 32 k-points, spin-polarised): 16 s on 8 vCPUs (Intel Xeon).", "NumPy and SciPy, dipolar sum over the spin density: 16 s on 8 vCPUs (Intel Xeon).", "r²SCAN single point with force-theorem magnetic anisotropy, continued from the converged state, 3 runs (36 atoms, 32 k-points, spin-polarised): from 67 s to 4.2 min (256-point k-mesh for the non-self-consistent bands) on 8 vCPUs (Intel Xeon), summing to 8.6 min.", "Together these used 73 vCPU-minutes."]}}